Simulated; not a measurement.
{"formula": "ZrRuGa2", "space_group": "P2_1/m", "property": "Mössbauer parameters", "of": {"nucleus": "99Ru"}, "method": {"name": "r²SCAN", "program": "dft", "known_error": "In our tests its isomer shifts missed 11 measured ones by 0.06 mm/s on average, of a range of 1.9."}, "notes": ["The parameters are for atoms at rest. Velocities are for the γ ray of 89.4 keV. The coupling is eQVzz, for the excited level's tabulated quadrupole moment Q of +231 mb (Stone, IAEA, INDC(NDS)-0833, 2021).", "The isomer shift is against Ru metal, from the density at the nucleus by a straight line that is fitted to the measured shifts of 11 sites. Four of those are complex ions, which we calculated in salts of our own choice. We haven't compared this nucleus's calculated couplings with measured ones."], "values": {"sites": {"Ru": {"isomer_shift_mm_per_s": -0.33, "quadrupole_coupling_mm_per_s": 0.39, "Vzz_1e21_V_per_m2": 5.07, "asymmetry": 0.65, "Vzz_axis": "along b"}}}, "structure": {"cell": {"a": 4.32, "b": 6.174, "c": 5.244, "beta": 109.56}, "sites": [["Zr", "2e", 0.0612, 0.25, 0.1551], ["Ru", "2e", 0.8555, 0.25, 0.6026], ["Ga", "4f", 0.4076, 0.0474, 0.7382]], "relaxed_in": "r²SCAN", "starting_structure": "a calculated one from the Alexandria database"}, "ground_state": {"method": "r²SCAN", "program": "dft", "energy_above_hull_meV_per_atom": 65, "magnetic_order": "none"}, "notes_on_the_results": {"notes": ["By Löwdin's projections, Ru's d orbitals hold 7.48 electrons, and dxy + dx²−y² − (dxz + dyz)/2 − dz² is +0.08, with z along the axis of Vzz. These counts move charge from anions to cations, so they compare only between sites with like neighbours, and to about 0.03 electron. A positive imbalance makes Vzz more positive, but uneven p orbitals, which aren't counted, often outweigh it."]}, "run_times": {"this_property": ["r²SCAN single point with electric field gradients, 2 runs (8 atoms): 11 s (1,344 k-points) and 22 s (2,970 k-points) on 16 vCPUs (AMD EPYC).", "r²SCAN single point (8 atoms, 640 k-points): 28 s on 16 vCPUs (Intel Xeon).", "Together these used 16 vCPU-minutes."]}}